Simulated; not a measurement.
{"formula": "MgNiGe", "space_group": "Pnma", "property": "surface energy and work function", "of": {"face": "(0 0 1)", "termination": "Mg, with Ge at 0.49 Å beneath it as cut"}, "method": {"name": "r²SCAN on a slab", "program": "dft", "known_error": "In our r²SCAN tests, work functions were 0.2 eV too low on average and up to 0.7 (37 faces of 16 crystals), and five elements' mean surface energies within 21% of measurement; compounds' are untested."}, "notes": ["The slab has no spin, so any moment that Ni would take up at the face is left out.", "The surface stress is rough: in our test on one face of a metal, it went from 0.8 to 1.9 N/m with the mesh and the thickness.", "The cut breaks 23.0 Mg–Ni (2.72 to 2.85 Å), 15.3 Mg–Ge (2.78 Å), 7.7 Mg–Mg (3.33 Å) and 7.7 Ni–Ge (2.42 Å) bonds per nm², for the two new faces together.", "The slab is bare and stoichiometric. A learned potential (PET-OMat) chose its cut and starting positions, from which r²SCAN relaxed it. A reconstruction may have been missed, and no other thickness was tried."], "structure": {"cell": {"a": 6.45, "b": 4.044, "c": 6.878}, "sites": [["Mg", "4c", 0.0036, 0.25, 0.1886], ["Ni", "4c", 0.3464, 0.25, 0.9444], ["Ge", "4c", 0.2094, 0.25, 0.6175]], "relaxed_in": "r²SCAN", "starting_structure": "a measured one from the Crystallography Open Database", "slab": {"atoms": 24, "thickness_A": 13.8, "surface_cell": {"a": 4.04, "b": 6.45, "gamma": 90.0}}}, "values": {"surface_energy_J_per_m2": 1.31, "work_function_eV": 3.61, "tensile_surface_stress_averaged_over_directions_N_per_m": 1.0, "outer_atoms_move_out_from_slab_middle_A": {"Mg": -0.18}}, "ground_state": {"method": "r²SCAN", "program": "dft", "energy_above_hull_meV_per_atom": 0, "magnetic_order": "none"}, "run_times": {"this_property": ["The learned potential PET-OMat, first guess at the structure, which DFT may not use (12 atoms): 8 s on 4 vCPUs (AMD EPYC).", "The learned potential PET-OMat, screening and relaxations of candidate slabs, 3 runs (at most 112 atoms): from 49 s (1 face) to 4.7 min (14 faces) on 16 vCPUs (AMD EPYC), summing to 6.4 min.", "r²SCAN relaxation in a fixed cell, 4 runs (cell with vacuum): from 22 s (24 atoms, 54 k-points, 4 steps) to 44 s (36 atoms, 36 k-points, 4 steps) on 16 vCPUs (AMD EPYC), summing to 2.3 min.", "r²SCAN single point, 7 runs: from 13 s (12 atoms, 1,232 k-points) to 68 s (36 atoms, 84 k-points, cell with vacuum) on 16 vCPUs, summing to 4.1 min.", "Together these used 3.4 vCPU-hours.", "These runs were for 4 cuts of its faces together."]}}